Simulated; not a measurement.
{"formula": "LiMnPaS4", "space_group": "Imma", "property": "effective masses", "method": {"name": "r²SCAN without spin–orbit coupling or phonons, as the bare bands' conductivity masses, averaged over each edge's carriers at 300 K", "program": "The DFT code and BoltzTraP2 26.3.1"}, "notes": ["A carrier's mass is the harmonic mean over directions.", "The distance to the next band is the least at one k-point, among the states within 0.1 eV of the edge.", "The moments are held in their order, which a real crystal may have lost at 300 K. Another order, even of nearly the same energy, can halve or double a heavy mass.", "Values are capped at 50 mₑ. A heavier mass is only rough, and the interpolation's noise can make it far too light.", "In reality an actinide's 5f bands are much changed by spin–orbit coupling and by correlation, which are left out, so the figures for any edge that is made of them are only a rough guide.", "The remaining notes are on the crystal's structure and ground state.", "Few compounds of Pa have been made, so a missing competing phase is likelier than usual.", "With spin–orbit coupling a gap in r²SCAN is usually too narrow, so it needn't be nearer the real one than the gap without.", "r²SCAN can choose the wrong magnetic order, or give one to a crystal that really has none."], "caution": "Some of these results are doubtful; see the notes after them.", "values": {"electron_mass_mₑ": 6.4, "electron_masses_by_direction_mₑ": {"along b": 3.2, "along a": 7.2, "along c": "over 50"}, "electron_density_of_states_mass_mₑ": 7.5, "effective_density_of_conduction_states_at_300_K_per_cm3": 5.2e+20, "distance_to_the_next_conduction_band_of_its_spin_eV": 0.0, "hole_mass_mₑ": 1.6, "hole_masses_by_direction_mₑ": {"along a": 0.68, "along b": 2.9, "along c": 15}, "hole_density_of_states_mass_mₑ": 2.5, "effective_density_of_valence_states_at_300_K_per_cm3": 1e+20, "distance_to_the_next_valence_band_of_its_spin_eV": 0.0}, "structure": {"cell": {"a": 7.475, "b": 8.151, "c": 10.316}, "sites": [["Li", "4e", 0, 0.25, 0.6532], ["Mn", "4c", 0.25, 0.25, 0.25], ["Pa", "4a", 0, 0, 0], ["S", "8h", 0, 0.0325, 0.2502], ["S", "8i", 0.2337, 0.25, 0.9941]], "relaxed_in": "r²SCAN", "starting_structure": "a calculated one from the Alexandria database"}, "ground_state": {"method": "r²SCAN", "program": "dft", "energy_above_hull_meV_per_atom": 9, "magnetic_order": "antiferromagnetic"}, "notes_on_the_results": {"notes": ["Electrons: 3.18 mₑ along b, 7.21 along a and 74 along c, with a harmonic mean of 6.42. Their density-of-states mass, with all bands and valleys, is 7.53 mₑ. At the edge's own wavevector, the next band of its spin lies 0.02 eV higher. Among the states within 0.1 eV of the edge, that vertical distance falls to zero.", "The gap of these bands, 0.91 eV, is well under HSE06's, 2.00, so their edges may be other states than the real ones, or have other shapes.", "The magnetic cell is twice as large as the crystal's primitive cell. That folds the bands, so the next band can be the same one, brought from another wavevector.", "The remaining notes are on the crystal's structure and ground state.", "Without a U, the gap in r²SCAN of a compound with moments on an open d shell can be several times too narrow."], "on_the_method": {"known_error": "We have no test on magnets or on bands as narrow as its electrons', whose masses depend strongly on the functional, and whose real carriers often hop as small polarons."}}, "run_times": {"this_property": ["r²SCAN single point with band energies, 9 runs (28 atoms, 64 k-points, spin-polarised): from 34 s (bands at 4 k-points) to 4.1 min (bands at 160 k-points) on 16 vCPUs (Intel Xeon), summing to 17 min.", "BoltzTraP2, band interpolation and Boltzmann transport (28 atoms, 40 bands, 397 irreducible k-points): 15 s on 4 vCPUs (Intel Xeon).", "Together these used 4.5 vCPU-hours."]}}